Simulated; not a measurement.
{"formula": "Tl3CaMn2Cl9", "space_group": "P-3m1", "property": "band gap", "method": {"name": "HSE06, without phonons or spin–orbit coupling, but for the values that name the coupling", "program": "dft", "known_error": "In our tests on 44 magnetic insulators of 3d metals, HSE06 missed the measured gap, mostly an edge of absorption, by 0.7 eV on average, and was usually too wide."}, "notes": ["Excitations within a partly filled d shell can absorb light far below this gap.", "That is with the moments along c, and is only an estimate, since a magnet's band edges may be other states in the two methods.", "The remaining notes are on the crystal's structure and ground state.", "r²SCAN+U+rVV10 can choose the wrong magnetic order, or give one to a crystal that really has none."], "caution": "The crystal's structure or ground state is in some doubt; see the notes after the results.", "values": {"band_gap_eV": 4.77, "gap_type": "indirect", "valence_top_at": "A", "conduction_bottom_at": "L", "least_direct_gap_eV": 4.81, "least_direct_gap_at": "L", "band_gap_with_spin_orbit_eV": 4.42, "sizes_of_the_largest_moments_within_atomic_spheres_μB": {"Mn": 4.44}}, "structure": {"cell": {"a": 7.179, "c": 8.884}, "sites": [["Tl", "1a", 0, 0, 0], ["Tl", "2d", "1/3", "2/3", 0.3125], ["Ca", "1b", 0, 0, 0.5], ["Mn", "2d", "1/3", "2/3", 0.8383], ["Cl", "3e", 0.5, 0, 0], ["Cl", "6i", 0.1705, 0.8295, 0.6781]], "relaxed_in": "r²SCAN+U+rVV10 (U = 1.7 eV on Mn)", "starting_structure": "a calculated one from the Alexandria database"}, "ground_state": {"method": "r²SCAN+U+rVV10", "program": "dft", "energy_above_hull_meV_per_atom": 31, "band_gap_eV": 4.01, "band_gap_with_spin_orbit_eV": 3.66, "magnetic_order": "antiferromagnetic"}, "notes_on_the_results": {"notes": ["The gap with spin–orbit coupling is HSE06's, less the 0.35 eV that the coupling takes from the gap in r²SCAN+U+rVV10 on this structure.", "The remaining notes are on the crystal's structure and ground state.", "In rougher runs, whose k-points may differ, another magnetic order lies only 0.3 meV per Mn above the one that is given, and has a gap in r²SCAN+U+rVV10 that is about 0.3 eV narrower."]}, "run_times": {"this_property": ["HSE06 single point with band energies (15 atoms, 18 k-points, bands at 3 k-points, spin-polarised): 86 s on 16 vCPUs (Intel Xeon)."]}}